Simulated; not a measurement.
{"formula": "LiCaUBr6", "space_group": "P-31c", "property": "band gap", "method": {"name": "HSE06, without phonons or spin–orbit coupling", "program": "dft", "known_error": "We have no test on such magnets, and in our tests on four magnetic dioxides of actinides HSE06 missed the measured gap by 0.3 eV on average."}, "notes": ["Spin–orbit coupling, which is left out, splits a partly filled f shell, and may change this gap markedly.", "The remaining notes are on the crystal's structure and ground state.", "The ground state's moments on uranium are the spins alone, without the orbital moments that spin–orbit coupling brings. The real moments on uranium, and their order, may be quite different, or they may vanish.", "r²SCAN+U can choose the wrong magnetic order, or give one to a crystal that really has none."], "caution": "The crystal's structure or ground state is in some doubt; see the notes after the results.", "structure": {"cell": {"a": 7.113, "c": 12.998}, "sites": [["Li", "2c", "1/3", "2/3", 0.25], ["Ca", "2b", 0, 0, 0], ["U", "2d", "2/3", "1/3", 0.25], ["Br", "12i", 0.0167, 0.3484, 0.1257]], "relaxed_in": "r²SCAN+U (U = 1 eV on uranium)", "starting_structure": "a calculated one from the Alexandria database"}, "values": {"band_gap_eV": 3.17, "gap_type": "direct", "valence_top_at": "M", "conduction_bottom_at": "M", "least_direct_gap_eV": 3.17, "band_gap_with_spin_orbit_eV": null, "sizes_of_the_largest_moments_within_atomic_spheres_μB": {"U": 2.79}}, "ground_state": {"method": "r²SCAN+U", "program": "dft", "energy_above_hull_meV_per_atom": 37, "band_gap_eV": 2.53, "band_gap_with_spin_orbit_eV": 2.25, "magnetic_order": "ferromagnetic", "kind_of_order_is_decided_in_this_method": false}, "notes_on_the_results": {"notes": ["Both edges belong to the majority spin.", "The valence bands are as high at Γ, to within 0.01 eV.", "HSE06 with spin–orbit coupling isn't set up here for magnets. The change that the coupling makes in r²SCAN+U would leave a gap of 2.88 eV, but what it does to this partly filled shell there needn't hold in HSE06.", "The remaining notes are on the crystal's structure and ground state.", "The magnetic order is undecided, since the lowest states are too close to rank with confidence. The spins lie 7.1 Å or more apart and hardly couple, so they would be paramagnetic at all but the lowest temperatures.", "The gap depends on the order: in r²SCAN+U and on the same k-points, another state, with opposed spins and no net moment, has a gap that is 0.07 eV wider."]}, "run_times": {"this_property": ["HSE06 single point with band energies (18 atoms, 18 k-points, bands at 2 k-points, spin-polarised): 3.6 min on 16 vCPUs (Intel Xeon).", "HSE06 single point with band energies (18 atoms, 18 k-points, bands at 2 k-points, spin-polarised): 3.2 min on 32 vCPUs (Intel Xeon).", "PBEsol+U single point, 5 runs (18 atoms, 2×2×2 k-mesh, spin-polarised): 20 s to 5.1 min each on 4 vCPUs (Intel Xeon), summing to 12 min.", "PBEsol+U search for the lowest filling of the orbitals (18 atoms, 2×2×2 k-mesh, spin-polarised, light settings): 8.5 min on 4 vCPUs (Intel Xeon).", "Together these used 4.1 vCPU-hours."]}}